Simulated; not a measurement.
{"formula": "LaNiIrO6", "space_group": "P312", "property": "Mössbauer parameters", "of": {"nucleus": "193Ir"}, "method": {"name": "r²SCAN", "program": "dft", "known_error": "These runs use the DFT code's usual PAW data, as the ground state did."}, "notes": ["The hyperfine field rests on the calculated magnetic order, leaves out its orbital and dipolar parts, which can be as large, and isn't given as a value. It has hardly been tested at this nucleus, and may be several times off.", "Spin–orbit coupling is left out, which can move the gradients at and beside Ir. In our tests it moved some heavy elements' by next to nothing, and Bi's in Bi₂Se₃ by over half.", "The gradients are those of the magnetic state, whose order, uneven filling of the orbitals or slight distortion can give a site a gradient or an asymmetry that the structure's symmetry forbids.", "The gradient at Ir depends on how its open d shell is filled, which spin–orbit coupling, left out here, can change. In our tests on four salts of Fe with nearly degenerate d orbitals, the splittings were mostly 1.6 to 3 times too large.", "The remaining notes are on the crystal's structure and ground state.", "With spin–orbit coupling a gap in r²SCAN+U is usually too narrow, so it needn't be nearer the real one than the gap without.", "The magnetic orders were compared without spin–orbit coupling, which is strong on Ir, and can change which is lowest.", "r²SCAN+U can choose the wrong magnetic order, or give one to a crystal that really has none."], "caution": "The crystal's structure or ground state is in some doubt; see the notes after the results.", "structure": {"cell": {"a": 5.102, "c": 5.193}, "sites": [["La", "1a", 0, 0, 0], ["Ni", "1d", "1/3", "2/3", 0.5], ["Ir", "1f", "2/3", "1/3", 0.5], ["O", "6l", 0.3718, 0.0044, 0.7056]], "relaxed_in": "r²SCAN+U (U = 2.4 eV on Ni)", "starting_structure": "a calculated one from the Alexandria database"}, "values": {"sites": {"Ir": {"isomer_shift_mm_per_s": 0.85, "quadrupole_splitting_mm_per_s": -1.29, "Vzz_1e21_V_per_m2": -7.85, "asymmetry": 0.65, "Vzz_axis": "at 85° to its shortest bond (to O)", "contact_hyperfine_field_T": null}}}, "ground_state": {"method": "r²SCAN+U", "program": "dft", "energy_above_hull_meV_per_atom": 42, "magnetic_order": "antiferromagnetic", "kind_of_order_is_decided_in_this_method": false}, "notes_on_the_results": {"notes": ["The parameters are for atoms at rest. Velocities are for the γ ray of 73 keV. They are calculated without the U, on the structure and in the magnetic order that r²SCAN+U gave. The splitting has the sign of eQVzz, for the ground level's tabulated quadrupole moment Q of +751 mb (Stone, IAEA, INDC(NDS)-0833, 2021).", "At Ir the calculation gives a contact hyperfine field of size 82.9 T.", "By Löwdin's projections in the DFT code, Ir's d orbitals hold 6.56 electrons, and dxy + dx²−y² − (dxz + dyz)/2 − dz² is −0.03, with z along the axis of Vzz. These counts move charge from anions to cations, so they compare only between sites with like neighbours, and to about 0.03 electron. A positive imbalance makes Vzz more positive, but uneven p orbitals, which aren't counted, often outweigh it.", "The isomer shift is against Ir metal, from the density at the nucleus by a straight line that is fitted to the measured shifts of 7 sites. So few sites make the known error itself unsure, and five of them are complex ions, which we calculated in salts of our own choice.", "The remaining notes are on the crystal's structure and ground state.", "The magnetic order is undecided, since the states that were compared may fill their orbitals differently.", "In its magnetic order, a distortion strains the crystal by up to 1.6% and shifts atoms by up to 0.06 Å, which is averaged out in the structure that is given.", "The electrons with a U may settle in several states, and this is the lowest that a search found in this cell.", "The crystal has moments on Ir, which has no U, and in our tests on such compounds the gap in r²SCAN+U was typically a third of HSE06's."]}, "run_times": {"this_property": ["r²SCAN single point with electric field gradients (18 atoms, 168 k-points, spin-polarised): 2.7 min on 4 vCPUs (Intel Xeon).", "r²SCAN single point (18 atoms, 48 k-points, spin-polarised): 1.8 min on 4 vCPUs (AMD EPYC).", "r²SCAN single point, 2 runs (18 atoms, 168 k-points, spin-polarised): 45 to 65 s each on 16 vCPUs (AMD EPYC).", "Together these used 47 vCPU-minutes."]}}